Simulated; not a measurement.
{"material": "amorphous Al₀.₈Sc₀.₂O₁.₅ on GaAs", "family": "amorphous insulators on silicon, germanium and other cubic channels", "design": {"channel": "GaAs", "host": "Al", "guest": "Sc", "share": 0.2, "nitrogen": 0}, "what": "one periodic stack of amorphous Al₀.₈Sc₀.₂O₁.₅ and GaAs(001), with two interfaces", "formula": "Al48Ga48Sc12As40O102", "method": "A stack is periodic, with two abrupt interfaces on GaAs(001), and has no native oxide, interlayer, hydrogen or fixed charge. Both of the channel's faces end in Ga. The insulator has just enough extra anions to take the electrons of the faces' cut bonds. The insulator was melted and quenched between the faces by the learned potential PET-MAD, with every mass set to 25 u, under restraints that keep the channel whole, its back bonds free of anions, the anions apart and the film unpolarised. Then r²SCAN relaxed it for up to about eight steps at one k-point, with the channel's inner planes held, and lined up the two sides by the potentials at their atoms. The insulator's edges are medians over 6 cells of the glass alone, which PET-MAD quenched and r²SCAN relaxed. They are from PBE0 with 1/ε∞ of exact exchange, in one snapshot of PET-MAD's zero-point and 300 K vibrations. The channel's edges are HSE06's at r²SCAN's lattice, with the valence edge raised as spin–orbit coupling raises r²SCAN's. The code is our DFT code, but for the channel's lattice and spin–orbit shift and the glass's ε∞, which are VASP's.", "check_against_measurements": {"summary": "This method failed its check, against internal photoemission from one group on 12 channels and photoemission from seven groups on silicon. Between channels, a change in the insulator's conduction edge over the channel's valence edge was 0.68 eV off (root mean square), where 0.5 was allowed and predicting no change gives 0.70. A change of insulator was 0.69 eV off for electrons, against 0.64, and 0.87 for holes, against 0.92. Without silica, both were about twice as far off as predicting no change. Against internal photoemission, the conduction edges of insulators other than silica lay 0.5 eV too low on silicon, on average, and 0.5 eV too high on germanium. Barriers for holes were 0.7 eV too high on average, and Al₂O₃'s and HfO₂'s on silicon 0.9 to 2.3 eV too high. Nine of the alloy channels weren't compared, SiGe among them. The channel's gap, which the barrier for electrons subtracts, is unchecked, as are the density, the permittivity and the bonds.", "properties": {}}, "caveats": ["The potential feels no long-range field, and it sets where the ions near the interface end up, and so the interface's dipole. Melting eight pairs again in r²SCAN moved their mean barriers by up to 0.7 eV, and the standard errors leave that out.", "A stack has a gap if r²SCAN gives it over 0.3 eV at its one k-point. The others are averaged in, and the mean is unsound if they are the majority.", "By our own rule, a cell is partly crystallised if its cations' strongest Bragg peak is over half a perfect crystal's. Glassy ones have 0.15 to 0.4 of it, and some lie between.", "The hybrid's gaps of these glasses can miss those of real films by about 2 eV either way. Silica's is 9.9 eV against a measured 8.9 (Afanas'ev and Stesmans, 2000)."], "against_photoemission": "This very pair wasn't compared. In the check's Al₂O₃ on GaAs, the insulator's conduction edge over the channel's valence edge is 0.12 eV below one group's measured value, and the barrier for holes is 1.19 eV above what follows from that group's gap of the insulator. This design may miss by another amount.", "this_stack": {"electron_barrier_ev": 2.124, "hole_barrier_ev": 3.626, "r2scan_gap_at_one_k_point_ev": 1.878}, "mean_of_all_stacks": {"electron_barrier_ev": 2.319, "hole_barrier_ev": 3.432, "percent_with_a_gap": 100.0}, "partly_crystallised": false, "strongest_bragg_peak_of_the_cations": 0.169, "mean_atom_of_the_channel_faces": {"bonds_to_insulator_anions": 1.938, "bonds_to_insulator_cations": 0.312, "bonds_along_the_face": 0.0, "share_with_under_four_bonds": 0.062}, "largest_force_left_ev_angstrom": 0.09, "quench_ps": 13.8, "structure_from_learned_potential": {"lattice_angstrom": [[11.336, 0.0, 0.0], [0.0, 11.336, 0.0], [0.0, 0.0, 32.354]], "sites_fractional": [["Ga", 0.9871, 0.9853, 0.4379], ["Ga", 0.2669, 0.2645, 0.4399], ["Ga", 0.9828, 0.4693, 0.4421], ["Ga", 0.2735, 0.7555, 0.4353], ["Ga", 0.4814, 0.9863, 0.4352], ["Ga", 0.7749, 0.2679, 0.4424], ["Ga", 0.4961, 0.4907, 0.4347], ["Ga", 0.7782, 0.7744, 0.4402], ["As", 0.1301, 0.3775, 0.3961], ["As", 0.3758, 0.1301, 0.3944], ["As", 0.13, 0.874, 0.3961], ["As", 0.3883, 0.6286, 0.3911], ["As", 0.6413, 0.38, 0.3956], ["As", 0.8822, 0.131, 0.3958], ["As", 0.6356, 0.8832, 0.3958], ["As", 0.8842, 0.6256, 0.3984], ["Ga", 0.0062, 0.2522, 0.351], ["Ga", 0.2505, 0.0019, 0.351], ["Ga", 0.0046, 0.7492, 0.3518], ["Ga", 0.2519, 0.5036, 0.3506], ["Ga", 0.508, 0.2545, 0.3518], ["Ga", 0.7539, 0.0089, 0.3511], ["Ga", 0.5117, 0.7575, 0.35], ["Ga", 0.7566, 0.5084, 0.3513], ["As", 0.125, 0.125, 0.3066], ["As", 0.375, 0.375, 0.3066], ["As", 0.125, 0.625, 0.3066], ["As", 0.375, 0.875, 0.3066], ["As", 0.625, 0.125, 0.3066], ["As", 0.875, 0.375, 0.3066], ["As", 0.625, 0.625, 0.3066], ["As", 0.875, 0.875, 0.3066], ["Ga", 0.0, 0.0, 0.2628], ["Ga", 0.25, 0.25, 0.2628], ["Ga", 0.0, 0.5, 0.2628], ["Ga", 0.25, 0.75, 0.2628], ["Ga", 0.5, 0.0, 0.2628], ["Ga", 0.75, 0.25, 0.2628], ["Ga", 0.5, 0.5, 0.2628], ["Ga", 0.75, 0.75, 0.2628], ["As", 0.125, 0.375, 0.219], ["As", 0.375, 0.125, 0.219], ["As", 0.125, 0.875, 0.219], ["As", 0.375, 0.625, 0.219], ["As", 0.625, 0.375, 0.219], ["As", 0.875, 0.125, 0.219], ["As", 0.625, 0.875, 0.219], ["As", 0.875, 0.625, 0.219], ["Ga", 0.0, 0.25, 0.1752], ["Ga", 0.25, 0.0, 0.1752], ["Ga", 0.0, 0.75, 0.1752], ["Ga", 0.25, 0.5, 0.1752], ["Ga", 0.5, 0.25, 0.1752], ["Ga", 0.75, 0.0, 0.1752], ["Ga", 0.5, 0.75, 0.1752], ["Ga", 0.75, 0.5, 0.1752], ["As", 0.125, 0.125, 0.1314], ["As", 0.375, 0.375, 0.1314], ["As", 0.125, 0.625, 0.1314], ["As", 0.375, 0.875, 0.1314], ["As", 0.625, 0.125, 0.1314], ["As", 0.875, 0.375, 0.1314], ["As", 0.625, 0.625, 0.1314], ["As", 0.875, 0.875, 0.1314], ["Ga", 0.0016, 0.0015, 0.0872], ["Ga", 0.2516, 0.2562, 0.0832], ["Ga", 0.0031, 0.4988, 0.0863], ["Ga", 0.2483, 0.7527, 0.0863], ["Ga", 0.4979, 0.9997, 0.0852], ["Ga", 0.7557, 0.2481, 0.091], ["Ga", 0.4935, 0.5022, 0.0886], ["Ga", 0.7418, 0.759, 0.0881], ["As", 0.1206, 0.3809, 0.0359], ["As", 0.388, 0.1345, 0.039], ["As", 0.1314, 0.8844, 0.0416], ["As", 0.3734, 0.6251, 0.0417], ["As", 0.636, 0.381, 0.0519], ["As", 0.8811, 0.1366, 0.0461], ["As", 0.6193, 0.8739, 0.039], ["As", 0.8774, 0.6397, 0.0468], ["Ga", 0.0241, 0.2184, 0.9941], ["Ga", 0.251, 0.0214, 0.9956], ["Ga", 0.9601, 0.8001, 0.0062], ["Ga", 0.213, 0.5468, 0.997], ["Ga", 0.547, 0.2513, 0.003], ["Ga", 0.7424, 0.0271, 0.0041], ["Ga", 0.5224, 0.7107, 0.9956], ["Ga", 0.7495, 0.5145, 0.0092], ["O", 0.0208, 0.0546, 0.5637], ["O", 0.1801, 0.642, 0.9552], ["Sc", 0.3215, 0.4623, 0.7169], ["Al", 0.7983, 0.7502, 0.5703], ["Al", 0.2052, 0.3242, 0.5566], ["Sc", 0.5336, 0.9842, 0.6545], ["O", 0.2035, 0.2111, 0.4863], ["O", 0.934, 0.9144, 0.8298], ["O", 0.3709, 0.8735, 0.4594], ["O", 0.7158, 0.0168, 0.6307], ["Al", 0.9353, 0.4013, 0.5285], ["Al", 0.8534, 0.6622, 0.6712], ["O", 0.2234, 0.4154, 0.6031], ["Al", 0.6701, 0.9846, 0.581], ["O", 0.6784, 0.1747, 0.4711], ["O", 0.7139, 0.3424, 0.7022], ["Sc", 0.3651, 0.8142, 0.7169], ["O", 0.4782, 0.7167, 0.7553], ["O", 0.0293, 0.1626, 0.8562], ["Sc", 0.1932, 0.675, 0.8557], ["Al", 0.4193, 0.8937, 0.5104], ["O", 0.0535, 0.297, 0.5417], ["O", 0.5717, 0.1575, 0.6787], ["Al", 0.0371, 0.6422, 0.9314], ["Al", 0.1794, 0.1515, 0.8419], ["Al", 0.7927, 0.58, 0.7698], ["O", 0.8869, 0.3752, 0.8786], ["O", 0.5183, 0.5249, 0.4948], ["Al", 0.3939, 0.8347, 0.9171], ["O", 0.4909, 0.1321, 0.9051], ["O", 0.1949, 0.8197, 0.6864], ["O", 0.5292, 0.2927, 0.5315], ["Al", 0.6034, 0.2092, 0.9243], ["O", 0.6801, 0.702, 0.474], ["Al", 0.824, 0.9939, 0.6672], ["O", 0.7727, 0.898, 0.5539], ["Al", 0.9042, 0.4007, 0.9321], ["O", 0.1941, 0.4278, 0.7615], ["O", 0.9935, 0.3237, 0.7097], ["O", 0.133, 0.043, 0.8024], ["O", 0.6689, 0.9118, 0.8008], ["O", 0.9418, 0.2534, 0.9466], ["O", 0.1439, 0.1268, 0.9784], ["Al", 0.4333, 0.3982, 0.5075], ["Al", 0.0666, 0.4628, 0.732], ["O", 0.1623, 0.4599, 0.6836], ["O", 0.2841, 0.258, 0.6741], ["O", 0.5456, 0.3393, 0.9517], ["O", 0.6231, 0.5625, 0.659], ["Sc", 0.77, 0.932, 0.8528], ["Al", 0.9231, 0.9167, 0.9342], ["Al", 0.1026, 0.1474, 0.5223], ["O", 0.7946, 0.7535, 0.8627], ["O", 0.9555, 0.7723, 0.6877], ["O", 0.651, 0.1422, 0.9746], ["Al", 0.631, 0.4687, 0.9405], ["Al", 0.1508, 0.8958, 0.7852], ["O", 0.9376, 0.5181, 0.5707], ["O", 0.2594, 0.8086, 0.8893], ["Al", 0.4401, 0.7918, 0.5815], ["O", 0.1089, 0.7696, 0.8129], ["O", 0.3074, 0.9434, 0.9483], ["O", 0.3561, 0.0617, 0.6991], ["O", 0.1621, 0.6148, 0.5548], ["O", 0.1015, 0.0731, 0.7049], ["O", 0.4991, 0.0237, 0.4955], ["Al", 0.4234, 0.0481, 0.8699], ["Al", 0.7067, 0.183, 0.701], ["O", 0.6584, 0.5106, 0.8891], ["Al", 0.4312, 0.2148, 0.694], ["O", 0.6452, 0.3622, 0.6144], ["O", 0.7031, 0.3196, 0.8057], ["O", 0.5002, 0.816, 0.6771], ["O", 0.4777, 0.3787, 0.6928], ["Sc", 0.498, 0.8633, 0.8083], ["O", 0.2652, 0.5296, 0.8407], ["O", 0.8963, 0.6968, 0.7859], ["Sc", 0.9383, 0.9252, 0.5273], ["O", 0.8674, 0.5049, 0.66], ["O", 0.698, 0.635, 0.5561], ["Al", 0.983, 0.17, 0.7185], ["Al", 0.5968, 0.6535, 0.5136], ["O", 0.6874, 0.1375, 0.7535], ["Al", 0.1689, 0.3408, 0.6483], ["O", 0.7665, 0.5349, 0.8232], ["Al", 0.1853, 0.55, 0.5068], ["O", 0.9285, 0.1557, 0.7703], ["O", 0.0334, 0.0391, 0.4892], ["O", 0.5575, 0.885, 0.597], ["O", 0.2634, 0.2648, 0.8226], ["Al", 0.9747, 0.0648, 0.8164], ["O", 0.0418, 0.8822, 0.7459], ["O", 0.77, 0.6699, 0.718], ["O", 0.0772, 0.6225, 0.7268], ["O", 0.8698, 0.9332, 0.9861], ["O", 0.24, 0.6503, 0.474], ["Sc", 0.3766, 0.068, 0.7653], ["O", 0.5058, 0.9532, 0.7468], ["O", 0.7723, 0.4298, 0.9605], ["Al", 0.2267, 0.1075, 0.6733], ["Al", 0.86, 0.4071, 0.7014], ["O", 0.055, 0.9605, 0.9151], ["O", 0.9565, 0.7647, 0.95], ["O", 0.3166, 0.6284, 0.7003], ["O", 0.7345, 0.9409, 0.7073], ["Sc", 0.8798, 0.1827, 0.8914], ["O", 0.3009, 0.8909, 0.772], ["O", 0.8205, 0.695, 0.6199], ["O", 0.3712, 0.6673, 0.6005], ["Al", 0.6925, 0.6363, 0.8556], ["O", 0.4902, 0.7634, 0.529], ["Al", 0.0619, 0.9037, 0.6902], ["O", 0.3444, 0.9167, 0.5582], ["Sc", 0.7752, 0.509, 0.5988], ["O", 0.7892, 0.3641, 0.553], ["Al", 0.6609, 0.2868, 0.5673], ["O", 0.6188, 0.581, 0.9802], ["O", 0.4718, 0.897, 0.8747], ["O", 0.4747, 0.7399, 0.9448], ["O", 0.5589, 0.6788, 0.8304], ["O", 0.2878, 0.4302, 0.5259], ["O", 0.2642, 0.0589, 0.8748], ["O", 0.7069, 0.2642, 0.8902], ["O", 0.0439, 0.4952, 0.4947], ["O", 0.1216, 0.6395, 0.6289], ["O", 0.8866, 0.8764, 0.4665], ["O", 0.8171, 0.1059, 0.8341], ["Al", 0.657, 0.978, 0.7518], ["Sc", 0.5684, 0.3545, 0.7616], ["Al", 0.9505, 0.7538, 0.8356], ["Al", 0.3108, 0.0491, 0.5882], ["O", 0.8791, 0.3666, 0.4722], ["Al", 0.5804, 0.1504, 0.5091], ["O", 0.0265, 0.6699, 0.8773], ["O", 0.9709, 0.9741, 0.6486], ["O", 0.8993, 0.4812, 0.7472], ["Al", 0.2466, 0.5808, 0.5989], ["Al", 0.1681, 0.6614, 0.6823], ["O", 0.3995, 0.362, 0.4557], ["Sc", 0.5963, 0.6798, 0.7025], ["Al", 0.9804, 0.7381, 0.7426], ["Al", 0.6042, 0.4128, 0.6635], ["O", 0.6314, 0.5332, 0.7576], ["O", 0.0798, 0.2203, 0.6358], ["Al", 0.1999, 0.9485, 0.9069], ["O", 0.1998, 0.0238, 0.6274], ["O", 0.443, 0.2311, 0.7494], ["O", 0.8185, 0.0037, 0.9078], ["Al", 0.5127, 0.5967, 0.7871], ["O", 0.8513, 0.1408, 0.6882], ["O", 0.2393, 0.1694, 0.5618], ["O", 0.6548, 0.1273, 0.5576], ["O", 0.4549, 0.047, 0.8175], ["Al", 0.783, 0.1925, 0.792], ["Al", 0.2791, 0.4115, 0.8079], ["O", 0.9923, 0.509, 0.9494], ["Al", 0.7458, 0.3976, 0.8557], ["O", 0.4247, 0.462, 0.781], ["Al", 0.0277, 0.6421, 0.5809], ["Al", 0.0541, 0.0776, 0.6156], ["O", 0.4326, 0.0785, 0.6179], ["O", 0.9542, 0.7624, 0.5563]]}, "structure_after_r2scan": {"lattice_angstrom": [[11.336, 0.0, 0.0], [0.0, 11.336, 0.0], [0.0, 0.0, 32.354]], "sites_fractional": [["Ga", 0.9768, 0.9753, 0.4373], ["Ga", 0.2562, 0.2567, 0.4382], ["Ga", 0.9719, 0.4631, 0.441], ["Ga", 0.2644, 0.7468, 0.4339], ["Ga", 0.4729, 0.9799, 0.4347], ["Ga", 0.7625, 0.2598, 0.4417], ["Ga", 0.4859, 0.4831, 0.4343], ["Ga", 0.7646, 0.7673, 0.4391], ["As", 0.1233, 0.3755, 0.3954], ["As", 0.3707, 0.125, 0.3937], ["As", 0.123, 0.869, 0.3956], ["As", 0.3838, 0.6236, 0.3905], ["As", 0.6337, 0.376, 0.3954], ["As", 0.8775, 0.1267, 0.396], ["As", 0.6286, 0.8811, 0.395], ["As", 0.8772, 0.6214, 0.3982], ["Ga", 0.0021, 0.2488, 0.3509], ["Ga", 0.2459, 0.9973, 0.3508], ["Ga", 0.9995, 0.7448, 0.3515], ["Ga", 0.248, 0.5001, 0.3503], ["Ga", 0.5036, 0.2505, 0.3516], ["Ga", 0.7512, 0.0062, 0.3508], ["Ga", 0.5079, 0.7541, 0.3498], ["Ga", 0.7521, 0.5042, 0.3512], ["As", 0.125, 0.125, 0.3066], ["As", 0.375, 0.375, 0.3066], ["As", 0.125, 0.625, 0.3066], ["As", 0.375, 0.875, 0.3066], ["As", 0.625, 0.125, 0.3066], ["As", 0.875, 0.375, 0.3066], ["As", 0.625, 0.625, 0.3066], ["As", 0.875, 0.875, 0.3066], ["Ga", 0.0, 0.0, 0.2628], ["Ga", 0.25, 0.25, 0.2628], ["Ga", 0.0, 0.5, 0.2628], ["Ga", 0.25, 0.75, 0.2628], ["Ga", 0.5, 0.0, 0.2628], ["Ga", 0.75, 0.25, 0.2628], ["Ga", 0.5, 0.5, 0.2628], ["Ga", 0.75, 0.75, 0.2628], ["As", 0.125, 0.375, 0.219], ["As", 0.375, 0.125, 0.219], ["As", 0.125, 0.875, 0.219], ["As", 0.375, 0.625, 0.219], ["As", 0.625, 0.375, 0.219], ["As", 0.875, 0.125, 0.219], ["As", 0.625, 0.875, 0.219], ["As", 0.875, 0.625, 0.219], ["Ga", 0.0, 0.25, 0.1752], ["Ga", 0.25, 0.0, 0.1752], ["Ga", 0.0, 0.75, 0.1752], ["Ga", 0.25, 0.5, 0.1752], ["Ga", 0.5, 0.25, 0.1752], ["Ga", 0.75, 0.0, 0.1752], ["Ga", 0.5, 0.75, 0.1752], ["Ga", 0.75, 0.5, 0.1752], ["As", 0.125, 0.125, 0.1314], ["As", 0.375, 0.375, 0.1314], ["As", 0.125, 0.625, 0.1314], ["As", 0.375, 0.875, 0.1314], ["As", 0.625, 0.125, 0.1314], ["As", 0.875, 0.375, 0.1314], ["As", 0.625, 0.625, 0.1314], ["As", 0.875, 0.875, 0.1314], ["Ga", 0.0009, 0.0009, 0.0872], ["Ga", 0.2503, 0.2548, 0.0836], ["Ga", 0.0031, 0.497, 0.0865], ["Ga", 0.2481, 0.7522, 0.0863], ["Ga", 0.4978, 0.9978, 0.0853], ["Ga", 0.7553, 0.2481, 0.091], ["Ga", 0.493, 0.5019, 0.0886], ["Ga", 0.7423, 0.7569, 0.0879], ["As", 0.1158, 0.3744, 0.036], ["As", 0.383, 0.1291, 0.0392], ["As", 0.1283, 0.8814, 0.041], ["As", 0.3688, 0.6213, 0.0415], ["As", 0.632, 0.3767, 0.0515], ["As", 0.8769, 0.133, 0.0457], ["As", 0.6156, 0.8674, 0.0389], ["As", 0.8748, 0.6335, 0.0464], ["Ga", 0.0186, 0.2099, 0.9933], ["Ga", 0.2454, 0.0169, 0.9947], ["Ga", 0.9569, 0.7944, 0.0066], ["Ga", 0.2062, 0.5413, 0.9983], ["Ga", 0.5414, 0.2428, 0.0041], ["Ga", 0.7374, 0.0202, 0.0046], ["Ga", 0.5172, 0.7045, 0.9952], ["Ga", 0.7451, 0.5089, 0.0086], ["O", 0.9983, 0.0453, 0.5625], ["O", 0.1676, 0.6382, 0.9576], ["Sc", 0.2993, 0.4615, 0.7145], ["Al", 0.7822, 0.7379, 0.5687], ["Al", 0.1874, 0.3135, 0.5555], ["Sc", 0.5037, 0.9763, 0.6521], ["O", 0.1849, 0.1975, 0.4821], ["O", 0.9174, 0.8982, 0.8298], ["O", 0.3616, 0.8663, 0.4572], ["O", 0.6905, 0.0002, 0.6314], ["Al", 0.9209, 0.3907, 0.5262], ["Al", 0.8478, 0.642, 0.667], ["O", 0.2068, 0.401, 0.6023], ["Al", 0.6505, 0.9722, 0.5807], ["O", 0.6669, 0.1659, 0.4707], ["O", 0.6922, 0.3309, 0.7013], ["Sc", 0.3422, 0.7934, 0.7138], ["O", 0.4656, 0.695, 0.7506], ["O", 0.0137, 0.1467, 0.8549], ["Sc", 0.1807, 0.6651, 0.8548], ["Al", 0.4052, 0.8843, 0.5087], ["O", 0.0378, 0.2863, 0.5388], ["O", 0.5517, 0.1455, 0.6768], ["Al", 0.0266, 0.632, 0.9322], ["Al", 0.1628, 0.1358, 0.8393], ["Al", 0.7828, 0.5537, 0.7742], ["O", 0.8725, 0.358, 0.8788], ["O", 0.504, 0.515, 0.494], ["Al", 0.3837, 0.8255, 0.9171], ["O", 0.4761, 0.1236, 0.9033], ["O", 0.1766, 0.8204, 0.684], ["O", 0.5154, 0.2826, 0.5308], ["Al", 0.5887, 0.1967, 0.9248], ["O", 0.662, 0.6925, 0.4709], ["Al", 0.8003, 0.9789, 0.667], ["O", 0.7547, 0.8863, 0.554], ["Al", 0.895, 0.3879, 0.9317], ["O", 0.1795, 0.4201, 0.7606], ["O", 0.9731, 0.3058, 0.7088], ["O", 0.112, 0.026, 0.8002], ["O", 0.6568, 0.8979, 0.8011], ["O", 0.9311, 0.2405, 0.9464], ["O", 0.1422, 0.1251, 0.9768], ["Al", 0.4194, 0.3875, 0.5064], ["Al", 0.0495, 0.4455, 0.7308], ["O", 0.145, 0.4346, 0.6834], ["O", 0.2639, 0.233, 0.6708], ["O", 0.5354, 0.328, 0.9525], ["O", 0.6051, 0.561, 0.6658], ["Sc", 0.7558, 0.9155, 0.8541], ["Al", 0.9128, 0.905, 0.9349], ["Al", 0.0876, 0.1369, 0.5201], ["O", 0.7794, 0.7372, 0.8632], ["O", 0.9603, 0.7484, 0.6789], ["O", 0.6403, 0.1312, 0.9745], ["Al", 0.6194, 0.458, 0.9418], ["Al", 0.1256, 0.8792, 0.7811], ["O", 0.9234, 0.5067, 0.5678], ["O", 0.2498, 0.7971, 0.889], ["Al", 0.4202, 0.7788, 0.5792], ["O", 0.0945, 0.7575, 0.8124], ["O", 0.2988, 0.9362, 0.947], ["O", 0.3459, 0.0415, 0.6961], ["O", 0.1501, 0.6016, 0.5534], ["O", 0.0833, 0.0572, 0.7031], ["O", 0.4881, 0.0139, 0.4949], ["Al", 0.4083, 0.0376, 0.8687], ["Al", 0.6841, 0.1729, 0.7002], ["O", 0.6396, 0.495, 0.8897], ["Al", 0.4119, 0.2065, 0.6916], ["O", 0.6272, 0.3626, 0.6137], ["O", 0.6846, 0.302, 0.8057], ["O", 0.4815, 0.8075, 0.6757], ["O", 0.4531, 0.3694, 0.6894], ["Sc", 0.4879, 0.8516, 0.8094], ["O", 0.253, 0.5197, 0.8391], ["O", 0.8804, 0.6758, 0.7877], ["Sc", 0.9219, 0.9155, 0.5266], ["O", 0.8487, 0.4854, 0.6583], ["O", 0.6834, 0.6233, 0.5534], ["Al", 0.9628, 0.1532, 0.7174], ["Al", 0.582, 0.6441, 0.5116], ["O", 0.671, 0.1197, 0.7522], ["Al", 0.1497, 0.3214, 0.6468], ["O", 0.7536, 0.5144, 0.8263], ["Al", 0.174, 0.5395, 0.5051], ["O", 0.909, 0.1372, 0.7693], ["O", 0.0237, 0.023, 0.4889], ["O", 0.5342, 0.8754, 0.595], ["O", 0.2439, 0.2531, 0.821], ["Al", 0.9564, 0.0486, 0.8158], ["O", 0.0081, 0.8608, 0.7433], ["O", 0.7845, 0.6653, 0.7171], ["O", 0.0453, 0.6043, 0.7245], ["O", 0.8664, 0.9271, 0.987], ["O", 0.2277, 0.6407, 0.4722], ["Sc", 0.3652, 0.0472, 0.7618], ["O", 0.4948, 0.9327, 0.7476], ["O", 0.7638, 0.4219, 0.9598], ["Al", 0.2132, 0.0827, 0.6719], ["Al", 0.8409, 0.3909, 0.7009], ["O", 0.0446, 0.9489, 0.9159], ["O", 0.9434, 0.753, 0.9507], ["O", 0.2771, 0.6243, 0.6978], ["O", 0.7236, 0.9103, 0.7082], ["Sc", 0.8672, 0.1686, 0.8916], ["O", 0.276, 0.8781, 0.7663], ["O", 0.8008, 0.6775, 0.6178], ["O", 0.3544, 0.6538, 0.5991], ["Al", 0.677, 0.6198, 0.8565], ["O", 0.4739, 0.7526, 0.5271], ["Al", 0.0398, 0.8935, 0.6889], ["O", 0.3235, 0.9038, 0.5554], ["Sc", 0.7629, 0.4946, 0.5954], ["O", 0.7736, 0.3517, 0.5519], ["Al", 0.6435, 0.2782, 0.5676], ["O", 0.6116, 0.5733, 0.9804], ["O", 0.4613, 0.8872, 0.8741], ["O", 0.47, 0.7337, 0.9442], ["O", 0.5474, 0.6656, 0.8284], ["O", 0.2723, 0.4163, 0.5242], ["O", 0.2493, 0.0453, 0.8725], ["O", 0.6927, 0.2471, 0.8901], ["O", 0.0313, 0.4879, 0.4935], ["O", 0.102, 0.6248, 0.6266], ["O", 0.8718, 0.8697, 0.4653], ["O", 0.8006, 0.0898, 0.834], ["Al", 0.6457, 0.9606, 0.7514], ["Sc", 0.5509, 0.3399, 0.7623], ["Al", 0.9373, 0.7383, 0.8355], ["Al", 0.2871, 0.0368, 0.585], ["O", 0.8664, 0.3606, 0.4707], ["Al", 0.5694, 0.1406, 0.5089], ["O", 0.0155, 0.6591, 0.8777], ["O", 0.9466, 0.9627, 0.6479], ["O", 0.8805, 0.4574, 0.748], ["Al", 0.2297, 0.5667, 0.5989], ["Al", 0.1262, 0.6674, 0.6803], ["O", 0.3893, 0.3537, 0.4542], ["Sc", 0.5962, 0.6929, 0.703], ["Al", 0.9362, 0.7172, 0.7381], ["Al", 0.5845, 0.4111, 0.6638], ["O", 0.6272, 0.5195, 0.7588], ["O", 0.0517, 0.2109, 0.6328], ["Al", 0.1886, 0.937, 0.9064], ["O", 0.1767, 0.0123, 0.6244], ["O", 0.4287, 0.2153, 0.747], ["O", 0.8063, 0.9891, 0.9083], ["Al", 0.5032, 0.5823, 0.785], ["O", 0.8272, 0.1245, 0.6883], ["O", 0.2191, 0.1575, 0.5584], ["O", 0.6399, 0.1179, 0.5583], ["O", 0.436, 0.0314, 0.816], ["Al", 0.765, 0.1751, 0.7917], ["Al", 0.2635, 0.3999, 0.8068], ["O", 0.9872, 0.4946, 0.9478], ["Al", 0.729, 0.379, 0.8573], ["O", 0.4132, 0.4487, 0.7803], ["Al", 0.0143, 0.6303, 0.5778], ["Al", 0.0298, 0.0676, 0.6146], ["O", 0.4077, 0.0697, 0.6146], ["O", 0.9377, 0.7507, 0.5548]]}, "definitions": "The barrier for holes is the channel's valence edge less the insulator's, and that for electrons is the insulator's conduction edge less the channel's. By our own rule, the glass's valence edge passes over one filled level for every 20 anions, which in oxides usually puts it 0.2 to 0.7 eV under the highest, and with nitrogen can put it further. Its conduction edge passes over up to as many empty levels that are spread over fewer than ten atoms.", "run_times": ["r²SCAN and HSE06 on the channel's crystal in our DFT code (8 atoms): 46 s on 16 vCPUs (Intel Xeon).", "melt, quench and vibrations of the glass with PET-MAD, 6 runs (125 atoms): 2,991 to 3,122 s each on 4 vCPUs (AMD EPYC).", "r²SCAN relaxation of the glass in our DFT code, 6 runs (125 atoms): 108 to 453 s each on 16 vCPUs (AMD EPYC, Intel Xeon).", "levels of the glass in our DFT code, once with HSE06 and twice with dielectric-dependent PBE0, 6 runs (125 atoms): 178 to 411 s each on 16 vCPUs (AMD EPYC, Intel Xeon).", "melt and quench of the insulator on the channel with PET-MAD, 10 runs (250 atoms): 623 to 1,320 s each on 16 vCPUs (AMD EPYC, Intel Xeon).", "r²SCAN relaxation of the stack in our DFT code, 10 runs (250 atoms): 153 to 406 s each on 16 vCPUs (AMD EPYC, Intel Xeon)."]}